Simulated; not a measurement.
{"formula": "CeCoSnH2", "space_group": "P6_3/mmc", "property": "magnetic ground state among collinear orders", "method": {"name": "r²SCAN", "program": "dft", "known_error": "On compounds of Ce, Yb and the actinides in our tests, it told rightly whether a magnet has a net moment or is an antiferromagnet in 29 of 41, and gave moments to 30 of 43 that have no magnetic order. Its competing phases and elements may have used any of our builds. Put on one zero, their energies agreed within 0.13 meV per atom in nine of ten, but about one magnetic run in fifty ended in another state."}, "notes": ["The moments are spins alone, and a site's is that within a sphere whose radius is about 0.4 of its atom's shortest bond.", "The values with spin–orbit coupling rest on a further run, with no atom moved and the spins started along c. All the others leave it out. A small change in Ce's spin doesn't show that the coupling matters little.", "r²SCAN leaves the 4f electron of trivalent Ce at the Fermi level, which can make an insulator a metal. A partly filled 4f shell has several states in r²SCAN, and a calculation can end in one that is up to 0.1 eV per atom above the lowest.", "Plain r²SCAN's moments in the antiferromagnetic metals that we tested were about right where the measured ones are large, but 1 to 2 μB too high where those are about 2 μB or less. Plain r²SCAN also gives moments, small or large, to many metals that have no magnetic order.", "The moment on Ce is the spin alone, without the orbital moment, which opposes the spin and is usually larger.", "r²SCAN puts the magnetic metals Cr, Fe and Co too low in energy beside many of their compounds, so this crystal's energy above the hull may be too high."], "caution": "Some of these results are doubtful; see the notes after them.", "values": {"magnetic_order": "antiferromagnetic", "net_moment_μB_per_formula_unit": 0.0, "site_moments_μB": {"Ce": [0.81, -0.81], "Co": [0.49, -0.49]}, "with_spin_orbit": {"sizes_of_spin_moments_μB": {"Ce": 0.78, "Co": 0.48}}, "without_it_on_the_same_k_points": {"sizes_of_spin_moments_μB": {"Ce": 0.81, "Co": 0.49}}}, "structure": {"cell": {"a": 4.354, "c": 8.576}, "sites": [["Ce", "2a", 0, 0, 0], ["Co", "2c", "1/3", "2/3", 0.25], ["Sn", "2d", "1/3", "2/3", 0.75], ["H", "4f", "1/3", "2/3", 0.0654]], "relaxed_in": "r²SCAN", "starting_structure": "a calculated one, made by putting other elements into a structure from the Materials Project or the Crystallography Open Database and relaxing it with the learned potential PET-OMat"}, "ground_state": {"method": "r²SCAN", "program": "dft", "energy_above_hull_meV_per_atom": 46}, "notes_on_the_results": {"notes": ["By their coarse meshes of k-points, the list's energies can be several meV off.", "Co spins are opposed in 2/3 of the Co–Co pairs at 4.35 Å and in 2/3 at 4.97 Å. Ce spins are parallel out to 4.29 Å, and opposed in 2/3 of the Ce–Ce pairs at 4.35 Å and in 2/3 at 6.11 Å. The spins form alternating (110) layers, 2.2 Å apart.", "This is the lowest state found from nine collinear starts. The list's distances and energies, per Ce or Co atom, are from rougher runs with fewer k-points, on the structure relaxed from parallel spins. With the two compared states relaxed and with the full k-points, this state lies 15.0 meV per Ce or Co atom below the state that parallel spins led to. Some spins of a parallel start turned over by themselves, so there is no relaxed parallel state to compare with. The list leaves out further states, from +4.7 up.", "In its magnetic order, a distortion strains the crystal by up to 0.4% and shifts atoms by up to 0.02 Å, which is averaged out in the structure that is given."]}}